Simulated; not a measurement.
{"formula": "RbLaMnS3", "space_group": "Cmcm", "property": "Bader charges", "method": {"name": "r²SCAN+rVV10, with Bader's analysis of the density", "program": "our DFT code", "known_error": "In our tests on over 100 crystals, our DFT code's and VASP's mean charges of an element differed by 0.01 e in the median, and by about 0.3 e at most, in perchlorates, where our DFT code's match a calculation with all the electrons."}, "notes": ["A Bader charge is not an oxidation state: in a salt it's usually smaller, and in an alloy it also counts how the atoms share the space.", "Our own script averages the atoms' charges, and gives any maximum of the density on a bond between two like atoms of a non-metal or metalloid to those atoms.", "The remaining notes are on the crystal's structure and ground state.", "Without a U, the gap in r²SCAN+rVV10 of a compound with moments on an open d shell can be several times too narrow.", "r²SCAN+rVV10 can choose the wrong magnetic order, or give one to a crystal that really has none."], "structure": {"cell": {"a": 4.212, "b": 14.254, "c": 11.254}, "sites": [["Rb", "4c", 0, 0.2585, 0.25], ["La", "4a", 0, 0, 0], ["Mn", "4c", 0, 0.5368, 0.25], ["S", "4c", 0, 0.9455, 0.25], ["S", "8f", 0, 0.375, 0.5731]], "relaxed_in": "r²SCAN+rVV10", "starting_structure": "a calculated one from the Alexandria database"}, "values": {"mean_charges_e": {"Rb": 0.83, "La": 1.9, "Mn": 1.12, "S": -1.28}, "mean_basin_volumes_Å3": {"Rb": 28.7, "La": 21.1, "Mn": 13.6, "S": 35.1}}, "ground_state": {"method": "r²SCAN+rVV10", "program": "our DFT code", "energy_above_hull_meV_per_atom": 45, "magnetic_order": "antiferromagnetic"}, "run_times": {"this_property": ["Our DFT code, r²SCAN+rVV10 single point with Bader charges (24 atoms, 60 k-points, spin-polarised): 33 s on 16 vCPUs (Intel Xeon)."]}}